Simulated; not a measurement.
{"formula": "KH3Se2O6", "space_group": "Pbcn", "property": "an insulator's quasiparticle gap, with spin–orbit coupling", "method": {"name": "G₀W₀ with spin–orbit coupling, starting from the crystal as relaxed in r²SCAN+rVV10", "program": "dft", "run_in": "G₀W₀ with spin–orbit coupling", "as_run": ["G₀W₀ from r²SCAN, by the DFT code, on the structure that r²SCAN+rVV10 relaxed in the DFT code, with the screening's full dependence on frequency and without phonons. Each band edge is then moved as spin–orbit coupling moves it in r²SCAN."], "by_quantity": ["band gap, least direct gap: G₀W₀ from r²SCAN, plus r²SCAN's shift by spin–orbit coupling"], "in_general": "One step of many-body perturbation theory corrects the band edges, usually r²SCAN's. With elements beyond Ni, each then moves as spin–orbit coupling moves it in r²SCAN. Excitons and phonons are left out. On 23 heavy-atom crystals it missed measured gaps by 0.2 eV on average and 0.9 at worst, mostly too wide. Beyond those, CsF's was 0.8 too narrow. Copper's filled d levels make gaps about 1 eV too narrow, probably partly because our basis is incomplete. The DFT code calculates the quasiparticle levels, and r²SCAN's with and without the coupling. Our own scripts extrapolate the first in plane waves and k-points, interpolate them onto the crystal's denser bands, and add the coupling's effect.", "caveats": ["Leaving out phonons usually makes such a gap too wide, but G₀W₀ itself can fall short here, and the two errors then partly cancel: against measured gaps with the phonons' narrowing removed, G₀W₀ from r²SCAN was 0.3 eV too narrow in MgO and 0.9 in LiF.", "No parameter was fitted to measurement, but r²SCAN is G₀W₀'s usual start here because it came nearest to measured gaps in tests, which may have included this crystal.", "In the real crystal, the H of each of the shortest hydrogen bonds lies in one of two places at random. Here it lies midway between them."]}, "notes": ["G₀W₀ from r²SCAN, by the DFT code, on the structure that r²SCAN+rVV10 relaxed in the DFT code, with the screening's full dependence on frequency and without phonons. Each band edge is then moved as spin–orbit coupling moves it in r²SCAN.", "Leaving out phonons usually makes such a gap too wide, but G₀W₀ itself can fall short here, and the two errors then partly cancel: against measured gaps with the phonons' narrowing removed, G₀W₀ from r²SCAN was 0.3 eV too narrow in MgO and 0.9 in LiF."], "structure": {"cell": {"a": 15.927, "b": 6.075, "c": 6.246}, "sites": [["K", "4c", 0, 0.1815, 0.25], ["H", "4c", 0, 0.62, 0.25], ["H", "8d", 0.1751, 0.0649, 0.5356], ["Se", "8d", 0.1505, 0.3208, 0.7971], ["O", "8d", 0.0638, 0.3894, 0.6443], ["O", "8d", 0.1124, 0.1091, 0.9359], ["O", "8d", 0.2103, 0.1889, 0.5973]], "relaxed_in": "r²SCAN+rVV10", "starting_structure": "a calculated one from the Materials Project"}, "values": {"band_gap_by_G₀W₀_plus_r²SCAN's_shift_by_spin–orbit_coupling_in_eV": 7.62, "least_direct_gap_by_G₀W₀_plus_r²SCAN's_shift_by_spin–orbit_coupling_in_eV": 7.62, "excess_of_the_least_direct_gap_over_the_band_gap_by_G₀W₀_plus_r²SCAN's_shift_by_spin–orbit_coupling_in_eV": 0}, "notes_on_the_results": {"notes": ["Band gap in G₀W₀, with spin–orbit coupling: 7.62 eV, direct, at Γ. Other k-points, in another valley or along a flat band, lie so near an edge in energy that whether the gap is direct is too close to tell. Taken at face value, the valence band is 0.02 eV lower at the zone-boundary point k = (0, 0.5, 0) than at Γ. Here k is in the reciprocal axes of the conventional cell. Without the coupling the band gap is 7.63 eV. The steps and the error that follow are of that gap.", "In r²SCAN without rVV10, G₀W₀'s two edge states lie 5.04 eV apart. With bare exact exchange in place of r²SCAN's exchange and correlation they would lie 13.9 eV apart, so screening takes back 6.3 eV. The quasiparticles' weights Z are 0.80 at the top and 0.83 at the bottom.", "Convergence: 12 k-points, with the screening and the empty bands cut off at 100 eV, give an unconverged 7.30 eV. Extrapolating the mesh, from 4 and 12 points, changes that by −0.01 eV. Extrapolating the basis, by runs with harder PAW files and cutoffs of up to 260 eV on a coarser mesh, and by a remainder that is fitted to higher cutoffs in small cells, changes it by +0.34 eV. The numerical error is about ±0.07 eV, mostly from the basis."], "on_the_method": {"caveats": ["The numerical error is about ±0.07 eV, mostly from the basis."], "uncertainty_of_the_calculation": {"band gap": "0.07 eV"}}}, "run_times": {"this_calculation": ["G₀W₀@r²SCAN quasiparticle energies with their ground state, 3 runs (48 atoms): from 40 s (2 k-points, 1,636 bands, 105 eV screening cutoff) to 1.7 min (2 k-points, 3,068 bands, 165 eV screening cutoff) on 16 vCPUs (AMD EPYC), summing to 3.1 min.", "G₀W₀@r²SCAN quasiparticle energies with their ground state, 2 runs (48 atoms): 53 s (12 k-points, 1,532 bands, 100 eV screening cutoff) and 3.5 min (2 k-points, 5,913 bands, 260 eV screening cutoff) on 60 vCPUs (AMD EPYC).", "G₀W₀@r²SCAN quasiparticle energies with their ground state (48 atoms, 2 k-points, 1,532 bands, 100 eV screening cutoff): 82 s on 4 vCPUs (Intel Xeon).", "r²SCAN+rVV10 single point with band energies (48 atoms, 18 k-points, bands at 5 k-points): 7 s on 16 vCPUs (AMD EPYC).", "r²SCAN single point (48 atoms, 18 k-points): 41 s on 4 vCPUs (Intel Xeon).", "r²SCAN single point (48 atoms, 60 k-points): 14 s on 16 vCPUs (AMD EPYC).", "r²SCAN single point with band energies, 2 runs (48 atoms, 18 k-points): 10 s (bands at 4 k-points) and 29 s (bands at 48 k-points) on 16 vCPUs (AMD EPYC).", "r²SCAN+SOC single point with band energies (48 atoms, 18 k-points, with a search for the band edges over many further k-points): 76 s on 16 vCPUs (AMD EPYC).", "Together these used 6.0 vCPU-hours."]}}